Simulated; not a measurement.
{"formula": "Ni5Pt6Al", "space_group": "C2/m", "property": "relaxed structure and formation energy", "method": {"name": "r²SCAN", "program": "our DFT code", "known_error": "On magnetic metals in our tests, it missed measured formation enthalpies by 0.08 eV per atom and volumes by 2% on average. Its competing phases and elements may have used any of our builds. Put on one zero, their energies agreed within 0.13 meV per atom in nine of ten, but about one magnetic run in fifty ended in another state."}, "notes": ["A learned potential took the relaxation's first steps, and DFT finished it. No distortion of lower symmetry was looked for, except any that an order of spins or orbitals brings, so the crystal may be unstable against one.", "The values with spin–orbit coupling rest on a further run, with no atom moved and the spins started along c. All the others leave it out. In our tests on six compounds, our DFT code and VASP differed by 0.01 eV per atom on average in the coupling's effect on the formation energy.", "The hull is built from a list of measured and predicted phases of these elements, in the same method. Most of those were relaxed by a learned potential and then loosely by DFT, which in a few left the potential's cell as it was.", "In our tests the cohesive energies of 22 transition metals missed by 0.4 eV per atom on average, and a compound carries its elements' errors in proportion.", "The states at the Fermi level are averaged over about 0.1 eV.", "A label such as Ni1 counts that element's sites, in the structure's order.", "The formation energy is relative to ferromagnetic fcc Ni, fcc Pt and fcc Al.", "Our list of phases has no other structure of this formula, so none was compared.", "r²SCAN can give a metal moments that are too large, or that the real one lacks, and can choose the wrong order."], "values": {"formation_energy_eV_per_atom": -0.32, "energy_above_hull_meV_per_atom": 5, "cohesive_energy_eV_per_atom": 5.4, "band_gap_eV": 0.0, "states_at_fermi_level_per_eV_per_atom": 0.74, "unenhanced_sommerfeld_coefficient_mJ_per_K2_per_mol_of_atoms": 1.75, "density_g_per_cm3": 15.53, "volume_Å3_per_atom": 13.28, "magnetic_order": "ferromagnetic", "kind_of_order_is_decided_in_this_method": true, "net_moment_μB_per_formula_unit": 5.99, "formation_energy_with_spin_orbit_eV_per_atom": -0.307, "band_gap_with_spin_orbit_eV": 0.0, "states_at_fermi_level_with_spin_orbit_per_eV_per_atom": 0.79, "dimensions_of_bonding": 3, "is_polar": false, "nearest_neighbours_Å": {"Ni–Pt": 2.61, "Pt–Al": 2.62}, "neighbours": {"Ni1": "8 Pt (4 at 2.61 and 4 at 2.63 Å), 2 Al at 2.74 Å and 2 Ni at 2.75 Å [cuboctahedron]", "Ni2": "8 Pt (4 at 2.62, 2 at 2.63 and 2 at 2.64 Å) and 4 Ni (1 at 2.70, 2 at 2.74 and 1 at 2.75 Å) [cuboctahedron]", "Ni3": "8 Pt (2 at 2.62, 4 at 2.63 and 2 at 2.64 Å), 3 Ni (1 at 2.70 and 2 at 2.74 Å) and 1 Al at 2.75 Å [cuboctahedron]", "Pt1": "6 Ni (4 at 2.62 and 2 at 2.63 Å), 2 Al at 2.63 Å and 4 Pt (1 at 2.73 and 3 at 2.74 Å) [cuboctahedron]", "Pt2": "7 Ni at 2.61 to 2.64 Å, 1 Al at 2.62 Å and 4 Pt (1 at 2.72, 1 at 2.73 and 2 at 2.74 Å) [cuboctahedron]", "Al": "8 Pt (4 at 2.62 and 4 at 2.63 Å) and 4 Ni (2 at 2.74 and 2 at 2.75 Å) [cuboctahedron]"}, "lowest_mixture_of_other_formulas": [{"formula": "NiPt", "space_group": "P4/mmm", "share_of_atoms": 0.667, "formation_energy_eV_per_atom": -0.132, "structure_is_from": "the Materials Project"}, {"formula": "Pt2NiAl", "space_group": "P4/mmm", "share_of_atoms": 0.333, "formation_energy_eV_per_atom": -0.711, "structure_is_from": "Alexandria"}], "energy_above_that_mixture_meV_per_atom": 5}, "structure": {"cell": {"a": 13.027, "b": 5.47, "c": 4.488, "beta": 94.59}, "sites": [["Ni", "2a", 0, 0, 0], ["Ni", "4i", 0.167, 0, 0.6637], ["Ni", "4i", 0.3329, 0, 0.3385], ["Pt", "4h", 0, 0.2499, 0.5], ["Pt", "8j", 0.1661, 0.2492, 0.1626], ["Al", "2b", 0, 0.5, 0]], "relaxed_in": "r²SCAN", "before_relaxation": {"source": "a calculated one from the Alexandria database", "space_group": "C2/m", "cell": {"a": 13.128, "b": 5.508, "c": 4.527, "beta": 94.26}, "sites": [["Ni", "2a", 0, 0, 0], ["Ni", "4i", 0.1666, 0, 0.6639], ["Ni", "4i", 0.333, 0, 0.3407], ["Pt", "4h", 0, 0.2492, 0.5], ["Pt", "8j", 0.1661, 0.2498, 0.1617], ["Al", "2b", 0, 0.5, 0]]}}, "notes_on_the_results": {"notes": ["The relaxed crystal is itself among the listed phases, one from Alexandria."]}, "run_times": {"relaxation_and_ground_state": ["The learned potential PET-OMat, first guess at the structure, which DFT may not use (12 atoms): 9 s on 4 vCPUs (AMD EPYC).", "Our DFT code, r²SCAN single point (12 atoms, 60 k-points, spin-polarised): 19 s on 4 vCPUs (AMD EPYC).", "Our DFT code, r²SCAN single point, 35 runs: from 8 s (12 atoms, 324 k-points, light settings) to 2.9 min (24 atoms, 192 k-points, spin-polarised, light settings) on 16 vCPUs (AMD EPYC), summing to 26 min.", "Our DFT code, r²SCAN relaxation, 4 runs (spin-polarised): from 20 s (12 atoms, 240 k-points, 4 steps) to 45 s (24 atoms, 120 k-points, 5 steps) on 16 vCPUs (AMD EPYC), summing to 2.2 min.", "Our DFT code, r²SCAN single point with band energies (12 atoms, 540 k-points, bands at 396 k-points, spin-polarised): 59 s on 16 vCPUs (AMD EPYC).", "Our DFT code, r²SCAN single point with density of states (12 atoms, 135 k-points, 1,080-point k-mesh for the density of states, spin-polarised): 33 s on 16 vCPUs (AMD EPYC).", "Our DFT code, r²SCAN+SOC single point with density of states (12 atoms, 135 k-points, 1,080-point k-mesh for the density of states): 97 s on 16 vCPUs (AMD EPYC).", "Together these used 8.3 vCPU-hours."]}}